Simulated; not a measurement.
{"formula": "Mg4Ag5Sn", "space_group": "P4/mmm", "property": "plasma frequency and Fermi velocity", "method": {"name": "r²SCAN", "program": "The DFT code and BoltzTraP2 26.3.1", "known_error": "In our tests on 28 metals, its plasma frequencies missed the measured ones by 13% in the median and were mostly too high, most of all in the magnets Fe and FeSn, at 1.7 and 2.6 times the measured."}, "notes": ["BoltzTraP2 interpolated the bands from 1810 irreducible k-points. The sums over the Fermi surface are at 300 K, without spin–orbit coupling. The plasma frequency is Drude's, unscreened. All electrons are taken to have one mean free path λ, which isn't calculated. Correlations that make electrons heavier are left out."], "structure": {"cell": {"a": 3.373, "c": 16.438}, "sites": [["Mg", "2g", 0, 0, 0.0971], ["Mg", "2g", 0, 0, 0.2912], ["Ag", "1c", 0.5, 0.5, 0], ["Ag", "2h", 0.5, 0.5, 0.1969], ["Ag", "2h", 0.5, 0.5, 0.386], ["Sn", "1b", 0, 0, 0.5]], "relaxed_in": "r²SCAN", "starting_structure": "a calculated one from the Alexandria database"}, "values": {"plasma_frequency_eV": 6.37, "rms_fermi_velocity_1e5_m_per_s": 10.9, "resistivity_times_mean_free_path_1e-16_ohm_m2": 13.8, "lowest_plasma_frequency_eV": 4.87, "highest_plasma_frequency_eV": 7.0, "resistivity_times_mean_free_path_along_best_axis_1e-16_ohm_m2": 11.8, "resistivity_times_mean_free_path_along_worst_axis_1e-16_ohm_m2": 20.9}, "ground_state": {"method": "r²SCAN", "program": "dft", "energy_above_hull_meV_per_atom": 38, "magnetic_order": "none"}, "notes_on_the_results": {"notes": ["The plasma frequency is 7.00 eV in the ab plane and 4.87 along c, with a root mean square of 6.37. On their own k-mesh, these sums have 0.25 states per eV and atom at the Fermi level.", "The resistivity times λ is 11.8 × 10⁻¹⁶ Ω m² in the ab plane and 20.9 along c, with a harmonic mean of 13.8."]}, "run_times": {"this_property": ["r²SCAN single point with band energies (10 atoms, 256 k-points, bands at 56 k-points): 18 s on 4 vCPUs (AMD EPYC).", "r²SCAN single point with band energies, 9 runs (10 atoms, 256 k-points): from 8 s (bands at 128 k-points) to 29 s (bands at 905 k-points) on 16 vCPUs (AMD EPYC), summing to 2.5 min.", "BoltzTraP2, band interpolation and Boltzmann transport, 5 runs (10 atoms, 6 bands): from 10 s (128 irreducible k-points) to 26 s (1,810 irreducible k-points) on 4 vCPUs (AMD EPYC), summing to 74 s.", "Together these used 47 vCPU-minutes."]}}